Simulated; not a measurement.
{"formula": "Sr(NH3)2Br2", "space_group": "C2/m", "property": "orbital make-up of the electronic states", "method": {"name": "r²SCAN+rVV10, with Löwdin's projections of the states", "program": "our DFT code", "known_error": "In our tests on 61 crystals, our DFT code and VASP agreed within 0.05 eV on a centre and 1 point on a share nine times in ten, but another choice of orbitals often changes a share by 10 to 60% of itself, and typically moves a centre by 0.1 eV, or by 0.3 for an early metal's d and 0.7 for a metal's p."}, "notes": ["Our DFT code projects the states on free atoms' orbitals, made orthogonal by Löwdin's method, and our own script averages over energy, so counts and shares are approximate.", "A shell's centre is the mean energy of the middle 80% of its filled states, over all its element's atoms, and its marks are the means around their 10% and 90% points. Its count includes its share of the bonds, so a formally empty shell has one too.", "What a shell has below the lowest energy that is counted, as in the 2s bands of N, O and F, is left out, so its count can be short.", "Energies are from the valence-band top, and states are counted down to −12 eV. A shell may have gaps between its marks, so its centre is a mean and needn't be a level. Weight in a distant band can pull a mark far out, and the centre too.", "The shares of the highest filled and the lowest empty state are means over any states that are degenerate with them. Those within 0.3 eV can differ, since a flatter band nearby can outweigh that state.", "The empty d shell of Sr is projected on for the shares, and not for the counts.", "The d shell of Sr is wide enough to take in part of the neighbours' states, so its weight in the filled states can be too high.", "These states are calculated without spin–orbit coupling, which would split Br 4p.", "The remaining notes are on the crystal's structure and ground state.", "The gap in r²SCAN+rVV10 is typically 20 to 30% too narrow, by our tests."], "caution": "Some of these results are doubtful; see the notes after them.", "structure": {"cell": {"a": 13.46, "b": 4.52, "c": 6.128, "beta": 97.19}, "sites": [["Sr", "2a", 0, 0, 0], ["N", "4i", 0.137, 0, 0.3478], ["H", "4i", 0.2064, 0, 0.2975], ["H", "8j", 0.1342, 0.1786, 0.4483], ["Br", "4i", 0.387, 0, 0.1932]], "relaxed_in": "r²SCAN+rVV10", "starting_structure": "a calculated one from the Alexandria database"}, "values": {"filled_shells": {"N 2p": {"electrons_per_atom": 4.4, "centre_eV": -3.94, "lower_mark_eV": -5.7, "upper_mark_eV": -0.8}, "H 1s": {"electrons_per_atom": 0.5, "centre_eV": -5.6, "lower_mark_eV": -5.7, "upper_mark_eV": -4.9}, "Br 4p": {"electrons_per_atom": 5.7, "centre_eV": -0.65, "lower_mark_eV": -1.3, "upper_mark_eV": -0.2}}, "shares_within_0.3_eV_of_the_valence_band_top_percent": {"Br 4p": 87, "N 2p": 9, "Sr 4d": 2, "the rest": 1}, "shares_within_0.3_eV_of_the_conduction_band_bottom_percent": {"H 1s": 23, "Br 4p": 2, "N 2p": 1, "the rest": 74}, "shares_of_the_highest_filled_state_percent": {"Br 4p": 81, "N 2p": 18, "the rest": 1}, "shares_of_the_lowest_empty_state_percent": {"H 1s": 22, "the rest": 77}}, "ground_state": {"method": "r²SCAN+rVV10", "program": "our DFT code", "energy_above_hull_meV_per_atom": 0, "magnetic_order": "none"}, "notes_on_the_results": {"notes": ["The rest of the states lies in shells that aren't named, such as most elements' outer s, or in no orbital, as between the atoms. At the conduction-band bottom it is so large that the named shells are a poor description. Most metals' empty p shells aren't projected on, so their neighbours' counts and shares take in part of that weight."]}, "run_times": {"this_property": ["Our DFT code, r²SCAN+rVV10 single point with density of states, 2 runs (11 atoms, 144 k-points, 1,521-point k-mesh for the density of states): 27 to 33 s each on 16 vCPUs (Intel Xeon).", "Of these, the runs added for the analysis of the shells (methods run: r²SCAN+rVV10) used 8.8 vCPU-minutes.", "Of these, the runs added for the analysis of the band edges (methods run: r²SCAN+rVV10) used 7.2 vCPU-minutes.", "A calculation may also rest on runs that weren't added for it."]}}